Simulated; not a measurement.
{"series": "Scattering at the faces of Mo (bcc), with one adsorbed S in the cell", "what_changes": "the face", "about": "These values are gathered from the members' own records, and the series may have further members that aren't given here. A pair of members is compared in the methods that have both. The methods disagree on it if two put it in opposite orders, each by more than any stated margin, and it's otherwise too close to tell if one is within that margin. Signs are counted likewise. A percentage is null where the mean size is within the margin. Agreement between methods doesn't show that they're right.", "quantities": [{"quantity": "the defect's cross-section, in Å²", "methods_and_checks": ["Plane-wave PAW DFT in the DFT code gave the probabilities with which the face reflects each Bloch state at the Fermi level of a half-infinite crystal into each other one. Boltzmann's equation then gave what that costs a current along the face, with the crystal's own band velocities and one mean free path for all states. Nothing is fitted. Structures were relaxed in r²SCAN (with rVV10 under a sheet), in cells about 1 nm wide, but for steps and ordered layers. A learned potential first relaxed any defects and roughness, and annealed or melted any cover that was laid at random, which may have ordered. All methods share those structures. Faces and their endings were chosen by their geometry, and not by their energies. drift_lost is 0 for a face that keeps every electron's velocity along it, and 1 for a diffuse one, and it passes 1 where electrons are turned back. One minus it is the specularity that gives a thick film the same resistivity under Fuchs' boundary condition on this crystal's own Fermi surface. That isn't the one that the free-electron formula would fit, nor the share that keeps its wavevector. The added resistivity times the thickness is for one such face on a film that is much thicker than the mean free path, and doesn't depend on that path. Both are means over the current's directions in the face, unless one is named. A point defect's cross-section is the rise in drift_lost over the flat bare face's, times the area for each defect. The atoms are frozen. Left out are roughness on scales beyond the cell, any conduction by surface states or by a covering layer itself, collisions while an electron lingers at the face, and a thin film's own quantised bands. This method missed its lab check. The main method differed from 14 measured rises in resistivity of thin single-crystal films, of 6 elemental metals, by a factor of 1.8 on average (all too low), with a guessed roughness or cover and the other face diffuse. In the one magnet it was over fourfold too low. It differed from 12 measured effects of covering or roughening a face by a factor of 2.0 on average, and on differences between one metal's covers did hardly better than predicting none. Nearly all of those measurements are from one laboratory. No compound has a firm check. Earlier calculations of scattering at faces missed too. For adsorbates in eight small cells, a cutoff of 570 eV, a thicker slab and a denser self-consistent mesh each moved drift_lost by at most 1.5%, four times the summed k-points by at most 3% (but one bare face's by 7%), and a deeper and finer relaxation by at most 6%. Cells 1.5 times as wide moved it by at most 3% for four rough faces and by +13% for an oxidised one, and raised four lone adsorbates' cross-sections by 0 to 23%. A smearing of 0.2 eV can itself change a face's reflections. Quantum wave packets, in tight-binding models fitted to DFT, were run on wide unrelaxed films 4 to 10 nm thick, with a lifetime of 15 fs. Their rise over the bulk's resistivity was the following multiple of this model's for the same finite film: 1.07 to 1.4 for rough Cu(111) and Cu(100), 1.4 to 1.6 for rough Rh(111), 1.6 to 2.4 for rough Mo(100), 0.8 to 0.9 for flat Cu(111), 1.2 to 1.3 for flat Rh(111), and 1.6 to 1.9 for flat Mo(100). On flat Cu(100) they gave a rise of 2 to 4%, where this model gives under 0.5%."], "members": [{"member": "Mo(110)", "note": "It has one in each 112 Å².", "r²SCAN": 20.1, "PBEsol": 19.3, "LAK": 20.5}, {"member": "Mo(100)", "note": "It has one in each 159 Å². In this cell the flat bare face is reconstructed, with its outermost atoms 0.25 Å rms off the crystal's period. It may differ in another cell or when warm.", "r²SCAN": 13.6, "PBEsol": 13.7, "LAK": 14.0}, {"member": "Mo(211)", "note": "It has one in each 146 Å².", "r²SCAN": 22.1, "PBEsol": 20.6, "LAK": 22.8}], "agreement": {"margin": 1.5, "all methods": {"on_each_member's_sign": {"agree": 3, "disagree": 0}, "on_each_pair's_order": {"agree": 2, "disagree": 0, "too_close_to_tell": 1}}, "PBEsol against r²SCAN": {"on_each_member's_sign": {"agree": 3, "disagree": 0}, "on_each_pair's_order": {"agree": 2, "disagree": 0, "too_close_to_tell": 1}, "mean_difference": -0.733, "mean_absolute_difference_as_percent_of_the_mean_size": 4.3, "mean_absolute_difference_in_changes_between_members_as_percent_of_their_mean_size": 18.8}, "LAK against r²SCAN": {"on_each_member's_sign": {"agree": 3, "disagree": 0}, "on_each_pair's_order": {"agree": 3, "disagree": 0}, "mean_difference": 0.5, "mean_absolute_difference_as_percent_of_the_mean_size": 2.7, "mean_absolute_difference_in_changes_between_members_as_percent_of_their_mean_size": 3.5}}}, {"quantity": "the rise in resistivity times thickness for one defect on each nm², in µΩ cm nm", "methods_and_checks": ["Plane-wave PAW DFT in the DFT code gave the probabilities with which the face reflects each Bloch state at the Fermi level of a half-infinite crystal into each other one. Boltzmann's equation then gave what that costs a current along the face, with the crystal's own band velocities and one mean free path for all states. Nothing is fitted. Structures were relaxed in r²SCAN (with rVV10 under a sheet), in cells about 1 nm wide, but for steps and ordered layers. A learned potential first relaxed any defects and roughness, and annealed or melted any cover that was laid at random, which may have ordered. All methods share those structures. Faces and their endings were chosen by their geometry, and not by their energies. drift_lost is 0 for a face that keeps every electron's velocity along it, and 1 for a diffuse one, and it passes 1 where electrons are turned back. One minus it is the specularity that gives a thick film the same resistivity under Fuchs' boundary condition on this crystal's own Fermi surface. That isn't the one that the free-electron formula would fit, nor the share that keeps its wavevector. The added resistivity times the thickness is for one such face on a film that is much thicker than the mean free path, and doesn't depend on that path. Both are means over the current's directions in the face, unless one is named. A point defect's cross-section is the rise in drift_lost over the flat bare face's, times the area for each defect. The atoms are frozen. Left out are roughness on scales beyond the cell, any conduction by surface states or by a covering layer itself, collisions while an electron lingers at the face, and a thin film's own quantised bands. This method missed its lab check. The main method differed from 14 measured rises in resistivity of thin single-crystal films, of 6 elemental metals, by a factor of 1.8 on average (all too low), with a guessed roughness or cover and the other face diffuse. In the one magnet it was over fourfold too low. It differed from 12 measured effects of covering or roughening a face by a factor of 2.0 on average, and on differences between one metal's covers did hardly better than predicting none. Nearly all of those measurements are from one laboratory. No compound has a firm check. Earlier calculations of scattering at faces missed too. For adsorbates in eight small cells, a cutoff of 570 eV, a thicker slab and a denser self-consistent mesh each moved drift_lost by at most 1.5%, four times the summed k-points by at most 3% (but one bare face's by 7%), and a deeper and finer relaxation by at most 6%. Cells 1.5 times as wide moved it by at most 3% for four rough faces and by +13% for an oxidised one, and raised four lone adsorbates' cross-sections by 0 to 23%. A smearing of 0.2 eV can itself change a face's reflections. Quantum wave packets, in tight-binding models fitted to DFT, were run on wide unrelaxed films 4 to 10 nm thick, with a lifetime of 15 fs. Their rise over the bulk's resistivity was the following multiple of this model's for the same finite film: 1.07 to 1.4 for rough Cu(111) and Cu(100), 1.4 to 1.6 for rough Rh(111), 1.6 to 2.4 for rough Mo(100), 0.8 to 0.9 for flat Cu(111), 1.2 to 1.3 for flat Rh(111), and 1.6 to 1.9 for flat Mo(100). On flat Cu(100) they gave a rise of 2 to 4%, where this model gives under 0.5%."], "members": [{"member": "Mo(110)", "note": "It has one in each 112 Å².", "r²SCAN": 2.12, "PBEsol": 1.98, "LAK": 2.24}, {"member": "Mo(100)", "note": "It has one in each 159 Å². In this cell the flat bare face is reconstructed, with its outermost atoms 0.25 Å rms off the crystal's period. It may differ in another cell or when warm.", "r²SCAN": 1.74, "PBEsol": 1.68, "LAK": 1.88}, {"member": "Mo(211)", "note": "It has one in each 146 Å².", "r²SCAN": 2.53, "PBEsol": 2.29, "LAK": 2.71}], "agreement": {"margin": 0.2, "all methods": {"on_each_member's_sign": {"agree": 3, "disagree": 0}, "on_each_pair's_order": {"agree": 3, "disagree": 0}}, "PBEsol against r²SCAN": {"on_each_member's_sign": {"agree": 3, "disagree": 0}, "on_each_pair's_order": {"agree": 3, "disagree": 0}, "mean_difference": -0.147, "mean_absolute_difference_as_percent_of_the_mean_size": 6.9, "mean_absolute_difference_in_changes_between_members_as_percent_of_their_mean_size": 22.8}, "LAK against r²SCAN": {"on_each_member's_sign": {"agree": 3, "disagree": 0}, "on_each_pair's_order": {"agree": 3, "disagree": 0}, "mean_difference": 0.147, "mean_absolute_difference_as_percent_of_the_mean_size": 6.9, "mean_absolute_difference_in_changes_between_members_as_percent_of_their_mean_size": 7.6}}}]}